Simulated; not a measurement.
{"formula": "LiNb3O8", "space_group": "Cmcm", "property": "point defect", "of": {"defect": "Pm on Li's site"}, "method": {"name": "r²SCAN supercell at one k-point, searched from several starting structures in PBEsol, corrected for its size, and set against HSE06's band edges, with the 4f electrons of Pm held in the core, as many as Pm³⁺ has", "program": "VASP 6.6.1, with our DFT code for the band edges and the permittivity, and pydefect 0.10.1 for the correction", "known_error": "This sort of defect wasn't checked systematically, but donors' levels deeper than 0.1 eV were 0.4 eV from measured ones on average, and anion vacancies' 0.6 eV; any level at which the 4f shell of Pm gains or loses an electron is missing, and so is any charge that needs one; formation energies were 0.5 eV off for Schottky and Frenkel pairs, nearly all in halides, and a like calculation of neutral oxygen vacancies was 0.8 eV off."}, "notes": ["Charges from +2 to 0 were calculated, in a supercell of 72 atoms whose images lie 9.6 Å apart. There, at one mean-value k-point, away from Γ, VASP relaxed ten defect structures with PBEsol, and then, with r²SCAN, the best at each charge that the defect held. A relaxation stops, often at its first step in the second functional, once it is predicted to gain under 4 meV more in the first or 8 meV in the second, and that gain is counted. One that runs out of steps may have up to 50 meV left. The size correction (after Kumagai and Oba) uses a static permittivity of 7 to 22 by axis.", "The 4f electrons of Pm are held in the core, so any band edge, level or trapping that they would bring is left out.", "Only the nearest neighbours are listed, so longer bonds may be left out. In such a compound of Nb, HSE06's gap may be too wide as well as too narrow, and the levels' depths err with it. The edges' error also passes into the formation energies of charged states, and of those with a shallow or localised carrier.", "The remaining notes are on the crystal's structure and ground state.", "In a wide-gap oxide of Ti, V, Nb, Ta, Mo or W, the gap in r²SCAN is typically 0 to 15% below the measured edge of absorption, by our tests."], "caution": "Some of these results are doubtful; see the notes after them.", "values": {"host_band_gap_eV": 4.15, "stable_charges": [2, 1], "further_charges_may_be_stable": true, "transition_levels": [{"charges": "+2/+1", "above_valence_band_eV": null, "below_conduction_band_eV": null}], "formation_energy_with_fermi_level_at_valence_band_top_eV": {"+2": -6.76, "+1": null}, "formation_energy_with_fermi_level_in_mid_gap_eV": -2.61, "growth_for_these_energies": {"favours_the_defect": "most", "chemical_potentials_from_elements_at_0_K_eV": {"Pm": -5.62, "Li": -2.27}, "in_equilibrium_with": ["the phases into which the crystal would decompose, in its place", "solid Nb₂O₅ from the Materials Project", "solid LiNbO₃ from the Materials Project", "solid Nb₁₂O₂₉ from the Materials Project", "solid PmNbO₄ (structure by analogy)"]}, "unpaired_electrons_outside_4f_shells": {"+2": 0, "+1": 1}}, "structure": {"cell": {"a": 3.804, "b": 20.675, "c": 8.832}, "sites": [["Li", "4c", 0, 0.0139, 0.25], ["Nb", "4c", 0, 0.2596, 0.25], ["Nb", "8f", 0, 0.1274, 0.5562], ["O", "4c", 0, 0.788, 0.25], ["O", "4c", 0, 0.9208, 0.25], ["O", "8f", 0, 0.0645, 0.0746], ["O", "8f", 0, 0.2039, 0.0919], ["O", "8f", 0, 0.3469, 0.0909]], "relaxed_in": "r²SCAN", "starting_structure": "a guess, made by putting other elements into another crystal's structure, and relaxing or resizing it with learned potentials"}, "ground_state": {"method": "r²SCAN", "program": "our DFT code", "energy_above_hull_meV_per_atom": 36, "magnetic_order": "none"}, "notes_on_the_results": {"notes": ["Aligned by the mean electrostatic potential, HSE06's valence-band top lies 0.70 eV below r²SCAN's, and its conduction-band bottom 0.36 eV above r²SCAN's, whose gap is 3.09 eV with the supercell's settings. Unless it is said below, a deep level stays put while those edges move, so its depth changes by that edge's shift.", "It isn't known whether the defect can turn negative.", "At a charge of +2, it has 6 O at 2.29 to 2.61 Å, where Li had 3 O at 1.87 to 1.92 Å, and lies 1.7 Å off the site, and one Li atom has moved 0.8 Å away from the defect's site. At a charge of +1 the defect has the localised electron. 42% of its orbital is on one Nb, with 29% in all on three more Nb nearby. The first Nb's 6 bonds to O, of 1.81 to 2.40 Å, change by between −0.02 and +0.09 Å.", "These energies put the crystal 22 meV per atom above its competing phases of other formulas, which is within the functional's error, so it is taken as level with them, which narrows the chemical potentials' range or fixes them.", "The following capture's numbers are only for information, and aren't settled, since the energy of one of its two charges isn't. At a charge of +1 the defect can capture a hole from the valence-band top, which frees 3.94 eV. The atoms then move, by 1.3 amu^½ Å in mass-weighted distance, and give 0.81 eV to phonons, so the emission peaks at 3.13 eV. Of that relaxation, 0.41 eV is the correction for the cell's size, mostly for the ions' polarisation beyond it. The motion and its forces are only those within the cell. By the forces that set off that motion, the phonons' mean energy is 90 meV, and so the Huang–Rhys factor is 9.0. That makes the band 0.64 eV wide at half its height in the cold, and 0.66 eV at 300 K. The two states' parabolas cross 3.0 eV up, which is the classical barrier to capture without light. Any error in HSE06's gap passes into these energies.", "At a charge of +1 the electron is loosely trapped. In our tests such ones came out up to 1.1 eV deeper than in HSE06, so that charge's energy and levels aren't settled. Whether a charge more negative than +1 is stable isn't known, since that turns on an energy that this method can't give.", "These numbers aren't settled, and are only for information. With the Fermi level at the valence-band top, the formation energy came out at −2.83 eV at a charge of +1 and 1.25 eV or less at 0. A bound isn't a run's energy, but that of the next charge with a weakly bound carrier added. A localised carrier's energy is from an orbital of the distorted cell without it, and moves with its band edge from r²SCAN to HSE06. Counted from the valence-band top, the runs put the level (+2/+1) at 3.94 eV.", "O₂ is taken as no richer than at 1000 K and 1 bar, and all else is at 0 K. With the Fermi level less than 3.38 eV above the valence-band top its energy is below zero, so it would form until it had pushed the Fermi level back. The supercell's shape and volume were held, and the strain around this Pm reaches its images, so the formation energies may be too high or too low.", "The remaining notes are on the crystal's structure and ground state.", "The crystal lies 36 meV per atom above another structure of this formula, a measured one (COD 9015591) in space group P2_1/c."]}, "run_times": {"this_property": ["Our DFT code, r²SCAN single point (24 atoms, 36 k-points): 11 s on 4 vCPUs (AMD EPYC).", "Our DFT code, HSE06 single point with band energies (24 atoms, 36 k-points, bands at 1 k-point): 84 s on 16 vCPUs (AMD EPYC).", "Our DFT code, r²SCAN single point with band energies (24 atoms, 80 k-points, bands at 4 k-points): 22 s on 4 vCPUs (AMD EPYC).", "Our DFT code, r²SCAN DFPT Γ-point phonons, permittivity and Born charges with their ground state (24 atoms, 36 k-points, further k-points of its own for the field's response): 49 s on 16 vCPUs (AMD EPYC).", "pydefect, finite-size charge corrections, 13 runs: 2 to 4 s each on 4 vCPUs, summing to 30 s.", "Its runs, timed or not, include those on the perfect crystal, and any on an element, but not those behind its hull of competing phases."]}}